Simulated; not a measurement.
{"material": "amorphous SiO₂/largely crystalline HfO₂ with an oxide layer of 75% Al and 25% Ti", "family": "dipole layers between amorphous silica and largely crystalline hafnia", "design": {"dopant": "Al", "codopant": "Ti", "share": 25}, "added_cations_1e14_per_cm2": {"Al": 5.44, "Ti": 1.81}, "method": "Learned potentials made this structure. NEP89 quenched the two films, and PET-MAD relaxed them, and then, with every mass set to 25 u, melted the middle of the stack at 5000 K, held it at 3200 K for 4.5 ps, cooled it to 1400 K in 9 ps and then to 100 K, and relaxed it. r²SCAN at 500 eV (PAW, Γ point, dipole correction) then relaxed it for up to 12 steps, towards 0.12 eV/Å. Atoms tagged 0 stayed where the potentials put them, and those tagged 2 moved as one body. The undoped stacks' and crystalline oxides' values were calculated beforehand in the DFT code, with the same PAW files. A threshold shift is the vacuum step of a blank, which is the same stack with a layer of HfO₂, less this stack's.", "check_against_measurements": "This method missed its check: for six elements, differences between mean shifts were 0.32 V off, where 0.25 was allowed and predicting no change gives 0.44. That supports a large change's direction, and not its size. The other quantities are unchecked. Measured with Al alone, in other stacks: +40 mV for each 10¹⁴/cm² (Suarez-Segovia et al., IEEE Electron Device Letters), and +0.12 V for 0.56 nm of its oxide (Zheng et al., IEEE Transactions on Electron Devices, 2022). Measured with Ti alone, in other stacks: about +0.25 V for 1 nm of its oxide (Maeng et al., Applied Physics Letters 96, 082905, 2010).", "limits": "There is no silicon channel, gate metal or fixed charge, and the layer was put at the interface by hand. The potentials have no explicit long-range electrostatics. PET-MAD's energies favour large dipoles more than r²SCAN's do, so it probably exaggerates differences between layers. The slab's free faces can set its gap. The melt's height is fixed by an assumed volume for each oxide, which the added thickness mostly repeats.", "note": "This is one small glass. Its step scatters from glass to glass by 0.6 to 1.2 V, depending on the layer, so only the mean of many is a prediction. A state's shares are as the DFT code divides it among the atoms, and another division would give other shares.", "zero_of_the_shifts": "The blank only adds HfO₂ to HfO₂, which should shift nothing, yet its vacuum step lies 0.26 ± 0.05 V from that of the stack with no layer, for an unknown cause. So the zero of these shifts is unsure by about that much, and those from the blank were mostly more negative than the measured ones.", "threshold_shift_of_all_cells_V": {"mean": 0.167, "standard_error": 0.069, "cells": 128, "mean_from_the_stack_with_no_layer": 0.431}, "r2SCAN": {"vacuum_step_hafnia_less_silica_eV": -1.889, "slab_gap_eV": 3.769, "highest_filled_state_shares": {"O": 0.94, "Si": 0.02, "Hf": 0.01, "Al": 0.0, "Ti": 0.02}, "lowest_empty_state_shares": {"O": 0.2, "Si": 0.01, "Hf": 0.04, "Al": 0.01, "Ti": 0.74}, "threshold_shift_V": 0.863, "largest_force_left_eV_per_angstrom": 0.088, "dopants": {"Al": {"effective_coordination_number": 4.21, "oxygen_bond_angstrom": 1.784, "share_of_its_oxygens_on_Si": 0.2, "share_of_its_oxygens_on_Hf": 0.6}, "Ti": {"effective_coordination_number": 4.01, "oxygen_bond_angstrom": 1.863, "share_of_its_oxygens_on_Si": 0.22, "share_of_its_oxygens_on_Hf": 0.56}}, "Si_O_Si_bridges": 46, "oxygens_on_one_Si": 5, "O_O_bonds": 0}, "structure_from_the_learned_potentials": {"cell_angstrom": [10.5, 10.5, 28.0], "elements": "O Si O Si O O O O O O Si O Si O O O O Si O Si O O O Si O O Si O O O O Si Si Si O O Si O Si O O O O O O O Si Si Si O Si O Si Si O Si O O O O Si O Si Si O O O O O O Si O O Hf O O O O O O O Hf O O Hf O O Hf Hf Hf Hf O O O O O Hf O O O O O Hf O Hf Hf Hf O Hf O Hf Hf O O O Hf O Hf Hf O O O O Hf O O O O O O Hf O O Hf O O Hf O O Hf Hf O O O Al O O O Al Al Al Ti Al Al O O O O O O O Ti O O O", "tags": "100011000101101101011011100110011111000111001110001001111000010000000100112112122211122211122211212112212121122112112112212212222112221121122211111111111111111111111", "positions_angstrom": [[0.646, 3.261, 10.192], [8.499, 0.38, 6.308], [6.005, 5.307, 7.9], [9.253, 5.872, 6.843], [6.853, 2.016, 11.851], [7.015, 3.696, 9.714], [2.183, 1.842, 8.089], [8.112, 10.235, 7.751], [0.698, 2.908, 6.168], [6.367, 8.859, 8.955], [9.8, 2.844, 7.015], [10.025, 5.609, 10.257], [0.967, 1.98, 9.188], [5.594, 0.103, 7.282], [2.085, 3.222, 14.511], [9.219, 0.947, 10.94], [1.512, 9.627, 7.757], [6.638, 8.254, 10.412], [10.091, 1.973, 8.352], [9.24, 6.926, 9.736], [4.412, 4.067, 9.735], [7.318, 10.379, 5.296], [6.874, 0.81, 9.749], [4.222, 4.517, 11.307], [5.31, 7.468, 10.779], [7.854, 5.862, 6.011], [1.434, 7.113, 5.994], [0.338, 9.853, 12.382], [2.891, 8.141, 9.737], [1.994, 0.681, 5.728], [9.397, 4.352, 7.382], [10.286, 8.274, 12.082], [0.208, 0.763, 11.506], [1.756, 3.203, 12.868], [0.624, 4.32, 12.464], [7.767, 7.078, 10.369], [5.011, 2.874, 6.093], [5.503, 6.865, 5.793], [4.252, 7.87, 5.801], [7.036, 9.489, 11.419], [3.136, 4.956, 17.198], [1.169, 0.739, 10.206], [9.069, 6.907, 8.106], [4.816, 9.271, 5.085], [7.876, 8.226, 15.447], [3.451, 5.952, 11.364], [7.079, 3.518, 11.333], [2.5, 8.381, 8.149], [2.096, 2.129, 6.484], [8.59, 2.023, 6.286], [3.73, 7.561, 11.067], [5.71, 4.23, 5.512], [5.738, 3.947, 8.776], [10.18, 4.251, 11.107], [8.665, 3.902, 11.635], [7.597, 0.616, 11.326], [1.004, 1.741, 12.597], [1.685, 7.072, 7.613], [0.053, 6.23, 5.875], [9.991, 10.393, 6.002], [1.025, 9.971, 6.227], [5.768, 4.379, 11.912], [6.66, 10.376, 8.464], [6.28, 5.552, 6.299], [3.852, 8.416, 7.268], [5.303, 1.534, 5.211], [3.381, 3.003, 6.059], [5.571, 2.79, 7.638], [1.128, 8.597, 5.399], [10.052, 3.498, 15.611], [5.718, 0.02, 5.658], [2.946, 6.941, 5.308], [0.792, 7.294, 18.007], [7.988, 9.382, 17.219], [6.244, 9.178, 21.095], [2.725, 0.007, 17.087], [3.179, 3.497, 12.12], [6.241, 3.931, 21.097], [8.166, 0.319, 13.007], [7.994, 3.605, 22.908], [7.994, 8.856, 22.908], [4.492, 5.045, 21.39], [5.423, 0.607, 16.989], [9.85, 9.694, 17.166], [5.939, 1.6, 15.274], [9.742, 9.179, 21.092], [1.0, 1.163, 22.855], [7.992, 10.294, 21.382], [4.38, 9.354, 17.295], [2.603, 6.222, 18.705], [5.764, 6.992, 15.335], [9.746, 1.204, 20.901], [4.494, 1.163, 22.854], [2.74, 3.932, 21.097], [1.349, 8.624, 15.264], [4.328, 8.577, 15.45], [4.494, 10.293, 21.383], [4.49, 10.461, 19.225], [0.991, 3.603, 22.915], [8.288, 7.7, 18.547], [1.763, 5.646, 15.248], [6.243, 6.455, 20.906], [2.742, 7.709, 22.487], [7.947, 5.245, 19.299], [2.742, 2.456, 22.482], [7.864, 4.19, 16.157], [9.743, 2.458, 22.483], [9.432, 5.337, 17.068], [9.74, 6.253, 18.808], [0.988, 8.856, 22.909], [0.993, 5.043, 21.39], [2.612, 1.288, 18.684], [1.242, 10.35, 19.188], [2.745, 1.209, 20.895], [7.569, 10.49, 18.909], [4.885, 4.01, 17.652], [4.488, 3.603, 22.911], [6.548, 6.611, 18.819], [1.174, 9.201, 17.468], [9.746, 3.928, 21.096], [7.986, 1.166, 22.852], [0.972, 5.171, 19.308], [0.999, 6.415, 22.859], [0.991, 10.295, 21.382], [6.747, 2.905, 17.549], [2.747, 6.459, 20.903], [2.741, 9.183, 21.1], [9.742, 6.455, 20.905], [7.994, 6.415, 22.861], [8.922, 8.069, 12.969], [6.089, 1.311, 18.793], [6.241, 1.205, 20.896], [4.494, 8.852, 22.908], [6.244, 7.707, 22.487], [10.079, 6.44, 14.752], [7.465, 5.713, 14.8], [9.743, 7.711, 22.484], [4.619, 5.528, 19.194], [1.65, 2.45, 17.426], [6.241, 2.458, 22.48], [7.995, 5.045, 21.388], [4.493, 6.412, 22.865], [4.341, 2.564, 18.884], [7.484, 0.18, 15.651], [4.422, 9.257, 13.715], [3.07, 0.003, 13.992], [7.289, 2.916, 14.844], [3.135, 8.053, 18.159], [8.543, 7.033, 14.343], [1.191, 7.088, 14.385], [0.124, 5.143, 15.763], [1.407, 10.178, 14.15], [0.939, 2.408, 15.824], [3.24, 4.55, 15.361], [6.009, 8.084, 17.442], [6.027, 8.15, 13.695], [4.506, 3.178, 15.828], [0.65, 0.813, 15.244], [4.431, 5.723, 14.821], [10.082, 8.146, 10.474], [6.33, 5.464, 17.095], [7.322, 9.667, 13.99], [3.558, 8.49, 12.368], [0.993, 7.427, 12.702], [5.618, 0.156, 13.903]]}, "structure_after_r2SCAN": {"cell_angstrom": [10.5, 10.5, 28.0], "elements": "O Si O Si O O O O O O Si O Si O O O O Si O Si O O O Si O O Si O O O O Si Si Si O O Si O Si O O O O O O O Si Si Si O Si O Si Si O Si O O O O Si O Si Si O O O O O O Si O O Hf O O O O O O O Hf O O Hf O O Hf Hf Hf Hf O O O O O Hf O O O O O Hf O Hf Hf Hf O Hf O Hf Hf O O O Hf O Hf Hf O O O O Hf O O O O O O Hf O O Hf O O Hf O O Hf Hf O O O Al O O O Al Al Al Ti Al Al O O O O O O O Ti O O O", "tags": "100011000101101101011011100110011111000111001110001001111000010000000100112112122211122211122211212112212121122112112112212212222112221121122211111111111111111111111", "positions_angstrom": [[0.636, 3.263, 10.174], [8.499, 0.38, 6.308], [6.005, 5.307, 7.9], [9.253, 5.872, 6.843], [6.828, 2.0, 11.835], [7.011, 3.689, 9.715], [2.183, 1.842, 8.089], [8.112, 10.235, 7.751], [0.698, 2.908, 6.168], [6.372, 8.849, 8.938], [9.8, 2.844, 7.015], [9.98, 5.612, 10.27], [0.966, 1.978, 9.175], [5.594, 0.103, 7.282], [1.997, 3.078, 14.41], [9.173, 0.912, 10.87], [1.512, 9.627, 7.757], [6.584, 8.217, 10.387], [10.091, 1.973, 8.352], [9.171, 6.901, 9.718], [4.4, 4.046, 9.711], [7.318, 10.379, 5.296], [6.822, 0.801, 9.752], [4.193, 4.47, 11.28], [5.236, 7.468, 10.746], [7.854, 5.862, 6.011], [1.434, 7.113, 5.994], [0.288, 9.8, 12.287], [2.843, 8.121, 9.725], [1.994, 0.681, 5.728], [9.397, 4.352, 7.382], [10.207, 8.251, 11.972], [0.154, 0.717, 11.434], [1.703, 3.13, 12.772], [0.597, 4.289, 12.436], [7.692, 7.018, 10.353], [5.011, 2.874, 6.093], [5.503, 6.865, 5.793], [4.252, 7.87, 5.801], [6.993, 9.452, 11.405], [3.001, 4.761, 16.972], [1.143, 0.711, 10.16], [9.069, 6.907, 8.106], [4.816, 9.271, 5.085], [7.76, 8.044, 15.259], [3.405, 5.894, 11.329], [7.056, 3.503, 11.331], [2.5, 8.381, 8.149], [2.096, 2.129, 6.484], [8.59, 2.023, 6.286], [3.655, 7.499, 11.026], [5.71, 4.23, 5.512], [5.738, 3.947, 8.776], [10.147, 4.236, 11.085], [8.64, 3.891, 11.64], [7.563, 0.6, 11.297], [0.938, 1.692, 12.512], [1.685, 7.072, 7.613], [0.053, 6.23, 5.875], [9.991, 10.393, 6.002], [1.025, 9.971, 6.227], [5.732, 4.353, 11.897], [6.66, 10.376, 8.464], [6.28, 5.552, 6.299], [3.852, 8.416, 7.268], [5.303, 1.534, 5.211], [3.381, 3.003, 6.059], [5.571, 2.79, 7.638], [1.128, 8.597, 5.399], [9.937, 3.328, 15.378], [5.718, 0.02, 5.658], [2.946, 6.941, 5.308], [0.657, 7.113, 17.787], [7.859, 9.193, 17.017], [6.089, 8.981, 20.838], [2.595, -0.17, 16.865], [3.144, 3.431, 12.065], [6.087, 3.734, 20.839], [8.149, 0.276, 12.945], [7.84, 3.408, 22.65], [7.839, 8.659, 22.65], [4.337, 4.848, 21.132], [5.266, 0.45, 16.756], [9.718, 9.48, 16.926], [5.836, 1.43, 15.043], [9.588, 8.982, 20.834], [0.846, 0.966, 22.597], [7.838, 10.097, 21.124], [4.25, 9.182, 17.092], [2.451, 6.032, 18.458], [5.654, 6.832, 15.118], [9.591, 1.007, 20.643], [4.34, 0.966, 22.597], [2.586, 3.735, 20.84], [1.295, 8.462, 15.075], [4.241, 8.425, 15.247], [4.34, 10.096, 21.125], [4.362, 10.264, 18.987], [0.836, 3.406, 22.657], [8.148, 7.505, 18.322], [1.658, 5.505, 15.029], [6.088, 6.258, 20.648], [2.588, 7.512, 22.229], [7.804, 5.043, 19.035], [2.588, 2.259, 22.224], [7.743, 4.027, 15.936], [9.589, 2.261, 22.225], [9.308, 5.196, 16.786], [9.601, 6.058, 18.548], [0.834, 8.659, 22.651], [0.838, 4.846, 21.132], [2.475, 1.103, 18.452], [1.093, 10.16, 18.949], [2.591, 1.012, 20.637], [7.434, 10.311, 18.694], [4.76, 3.824, 17.427], [4.334, 3.406, 22.653], [6.412, 6.417, 18.574], [1.044, 9.013, 17.242], [9.592, 3.731, 20.838], [7.831, 0.969, 22.594], [0.821, 4.977, 19.056], [0.844, 6.218, 22.601], [0.837, 10.098, 21.124], [6.629, 2.738, 17.344], [2.593, 6.262, 20.645], [2.587, 8.986, 20.842], [9.588, 6.258, 20.647], [7.84, 6.218, 22.603], [8.844, 8.037, 12.859], [5.957, 1.137, 18.542], [6.087, 1.008, 20.638], [4.34, 8.655, 22.65], [6.089, 7.51, 22.229], [9.984, 6.303, 14.507], [7.363, 5.553, 14.565], [9.589, 7.514, 22.226], [4.478, 5.328, 18.955], [1.484, 2.28, 17.26], [6.086, 2.26, 22.222], [7.84, 4.848, 21.13], [4.339, 6.215, 22.607], [4.211, 2.372, 18.652], [7.337, -0.004, 15.473], [4.362, 9.162, 13.583], [3.057, -0.028, 13.919], [7.192, 2.743, 14.639], [3.004, 7.857, 17.917], [8.435, 6.882, 14.14], [1.106, 6.946, 14.173], [0.008, 4.976, 15.484], [1.404, 10.049, 14.028], [0.811, 2.245, 15.651], [3.134, 4.407, 15.161], [5.872, 7.901, 17.23], [5.947, 8.002, 13.498], [4.418, 3.03, 15.6], [0.551, 0.637, 15.093], [4.313, 5.579, 14.598], [9.974, 8.179, 10.374], [6.188, 5.294, 16.844], [7.28, 9.505, 13.771], [3.407, 8.412, 12.32], [0.897, 7.341, 12.508], [5.571, 0.017, 13.641]]}, "run_times": ["melt and quench of 2 cells with the learned potential PET-MAD, 64 runs (165 atoms): 2,324 to 6,083 s each on 4 vCPUs (AMD EPYC, Intel Xeon).", "r²SCAN relaxation, 128 runs (165 atoms): 109 to 715 s each on 16 vCPUs (AMD EPYC, Intel Xeon).", "HSE06 single point, 4 runs (165 atoms): 461 to 932 s each on 16 vCPUs (AMD EPYC, Intel Xeon)."]}